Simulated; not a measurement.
{"formula": "YPdSn3", "space_group": "Cmmm", "property": "relaxed structure and formation energy", "method": {"name": "r²SCAN", "program": "dft", "known_error": "On alloys and other crystals with few anions or none in our tests, it missed measured formation enthalpies by 0.05 eV per atom and volumes by 1.5% on average. Its competing phases and elements may have used any of our builds. Put on one zero, their energies agreed within 0.13 meV per atom in nine of ten, but about one magnetic run in fifty ended in another state."}, "notes": ["A learned potential took the relaxation's first steps, and DFT finished it. No distortion of lower symmetry was looked for, except any that an order of spins or orbitals brings, so the crystal may be unstable against one.", "The values with spin–orbit coupling rest on a further run, with no atom moved. All the others leave it out.", "The hull is built from a list of measured and predicted phases of these elements, in the same method. Most of those were relaxed by a learned potential and then loosely by DFT, which in a few left the potential's cell as it was.", "In our tests the cohesive energies of 22 transition metals missed by 0.4 eV per atom on average, and a compound carries its elements' errors in proportion.", "The states at the Fermi level are averaged over about 0.1 eV.", "A label such as Sn1 counts that element's sites, in the structure's order.", "The formation energy is relative to hcp Y (ferromagnetic in r²SCAN, unlike the real metal; the moments lower that metal by about 40 meV per Y atom), fcc Pd (ferromagnetic in r²SCAN, unlike the real metal; the moments lower that metal by about 10 meV per Pd atom) and grey Sn.", "Our list of phases has no other structure of this formula, so none was compared.", "r²SCAN puts grey tin, the reference for Sn, about 0.1 eV per atom too far below white tin, the metal (against the real difference in Mehl et al., arXiv:2010.07168). So a metal's formation energy can be about 0.1 eV too high for each Sn atom, as our fit to measured intermetallics also finds, with a wide scatter. That changes its energy above the hull only where elemental Sn is a competing phase."], "values": {"formation_energy_eV_per_atom": -0.541, "energy_above_hull_meV_per_atom": 60, "cohesive_energy_eV_per_atom": 4.14, "band_gap_eV": 0.0, "states_at_fermi_level_per_eV_per_atom": 0.27, "unenhanced_sommerfeld_coefficient_mJ_per_K2_per_mol_of_atoms": 0.63, "density_g_per_cm3": 7.41, "volume_Å3_per_atom": 24.7, "magnetic_order": "none", "formation_energy_with_spin_orbit_eV_per_atom": -0.538, "band_gap_with_spin_orbit_eV": 0.0, "states_at_fermi_level_with_spin_orbit_per_eV_per_atom": 0.27, "dimensions_of_bonding": 3, "is_polar": false, "nearest_neighbours_Å": {"Pd–Sn": 2.53, "Y–Sn": 3.41}, "neighbours": {"Y": "10 Sn at 3.41 to 3.59 Å and 4 Pd at 3.42 Å", "Pd": "5 Sn (1 at 2.53, 2 at 2.62 and 2 at 2.65 Å) and 4 Y at 3.42 Å", "Sn1": "2 Pd at 2.62 Å, 5 Sn (1 at 2.83 and 4 at 3.18 Å) and 2 Y at 3.51 Å", "Sn2": "2 Pd at 2.65 Å, 5 Sn (1 at 2.87 and 4 at 3.18 Å) and 2 Y at 3.46 Å", "Sn3": "1 Pd at 2.53 Å, 2 Sn at 2.76 Å and 6 Y (4 at 3.41 and 2 at 3.59 Å)"}, "lowest_mixture_of_other_formulas": [{"formula": "YPdSn2", "space_group": "Pnma", "share_of_atoms": 0.8, "formation_energy_eV_per_atom": -0.751, "structure_is_from": "Alexandria"}, {"formula": "Sn", "share_of_atoms": 0.2}], "energy_above_that_mixture_meV_per_atom": 60}, "structure": {"cell": {"a": 4.544, "b": 24.497, "c": 4.439}, "sites": [["Y", "4i", 0, 0.1668, 0], ["Pd", "4j", 0, 0.3855, 0.5], ["Sn", "4i", 0, 0.4422, 0], ["Sn", "4j", 0, 0.0586, 0.5], ["Sn", "4j", 0, 0.2821, 0.5]], "relaxed_in": "r²SCAN", "before_relaxation": {"source": "a guess, made by putting other elements into a known structure and scaling its cell", "space_group": "Cmmm", "cell": {"a": 4.523, "b": 24.388, "c": 4.457}, "sites": [["Y", "4i", 0, 0.1682, 0], ["Pd", "4j", 0, 0.3865, 0.5], ["Sn", "4i", 0, 0.4425, 0], ["Sn", "4j", 0, 0.0578, 0.5], ["Sn", "4j", 0, 0.2826, 0.5]]}}, "notes_on_the_results": {"notes": ["No lower state came from starting with parallel or opposed spins."]}, "run_times": {"relaxation_and_ground_state": ["The learned potential PET-MAD, first guess at the structure, which DFT may not use (10 atoms): 20 s on 4 vCPUs (Intel Xeon).", "r²SCAN single point, 8 runs (10 atoms): from 20 s (128 k-points, light settings) to 64 s (128 k-points, spin-polarised, light settings) on 4 vCPUs (Intel Xeon), summing to 5.3 min.", "r²SCAN single point, 4 runs (20 atoms, spin-polarised, light settings): from 10 s (64 k-points) to 52 s (98 k-points) on 16 vCPUs, summing to 1.8 min.", "r²SCAN relaxation (10 atoms, 144 k-points, 4 steps): 12 s on 16 vCPUs (Intel Xeon).", "r²SCAN single point with band energies (10 atoms, 243 k-points, bands at 182 k-points): 9 s on 16 vCPUs (AMD EPYC).", "r²SCAN single point with density of states (10 atoms, 100 k-points, 800-point k-mesh for the density of states): 8 s on 16 vCPUs (AMD EPYC).", "r²SCAN+SOC single point with density of states (10 atoms, 100 k-points, 800-point k-mesh for the density of states): 56 s on 16 vCPUs (Intel Xeon).", "Together these used 74 vCPU-minutes."]}}